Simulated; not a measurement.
{"material": "Al₀.₃₁₂₅Ga₀.₆₈₇₅N/GaN on Mg₀.₀₆₂₅Zn₀.₉₃₇₅O(0001)", "family": "junctions of wurtzite nitrides and oxides", "design": {"substrate": "Mg0.0625Zn0.9375O", "face": "0001", "first": "Al0.3125Ga0.6875N", "second": "GaN"}, "junction": "Al₀.₃₁₂₅Ga₀.₆₈₇₅N/GaN on Mg₀.₀₆₂₅Zn₀.₉₃₇₅O(0001)", "substrate": "Mg0.0625Zn0.9375O", "face": "0001", "method": "VASP. Each layer is strained to the substrate's lattice and relaxed in r²SCAN+rVV10. Its band edges are HSE06's, plus the shift that spin–orbit coupling gives the valence edge in r²SCAN. A superlattice of the two, relaxed in r²SCAN, lines them up. An alloy's conduction edge is the centre of its lowest unfolded valley.", "check_against_measurements": {"summary": "Against ten measured wurtzite junctions, all with GaN or ZnO as one side, changes in the barrier for holes were worse than predicting none. That comes from ScAlN on GaN, which missed a second-hand value (Jin et al., 2020, as quoted by Lonergan et al., 2026) by 0.79 eV. Our DFT code gives the same barrier within 0.01, and the cause is unchecked. Scandium was left out of these rules after that was seen. The other nine missed by 0.07 on average, where their measured barriers average only 0.11 and none is over 0.25, so they miss the bar too. Of four barriers for electrons, two came out at about half the measured value, and one at over twice it. Larger barriers are unchecked, and the gaps weren't scored.", "properties": {"barrier for electrons": {"bar": "missed, with only four measured junctions against the six needed, which were 0.18 eV off on barriers that average 0.33", "least_change_taken_as_resolved": "0.35 eV"}, "barrier for holes": {"bar": "missed, with an error in a change of 0.25 eV, or 0.09 without one junction with scandium, where predicting no change has 0.17 and the bar is half of that", "least_change_taken_as_resolved": "0.35 eV"}}, "failed": {"barrier for holes, counting one junction with scandium, which was then left out of the family": "an error in a change of 0.25 eV, against a bar of 0.09 and 0.17 for predicting no change"}}, "limits": "The atoms are at rest and the interfaces abrupt. Each layer is taken as coherent and uniform, whether or not it could be grown so. This method's gaps are mostly too small, by up to about 0.3 eV in cubic III–V compounds, 0.5 in cubic II–VI ones and 0.9 in ZnO, so it can close a narrow gap that is really open. On this polar face the layers' polarisation gives them fields. The barriers are the steps at the interfaces, without those. An alloy's small cell can split its top valence bands without any strain, which lifts its valence edge. The small cell also mixes the valleys, so the conduction edge can lie 0.3 eV above the cell's lowest level, and is then uncertain by about 0.1. The line-up is the mean over two cuts of the alloy's cell, of which the first is shown.", "definition": "A barrier is the step in energy that a carrier meets in passing from the first layer into the second, as the mean of the superlattice's two interfaces. For electrons it is the second layer's conduction edge less the first's, and for holes the first layer's valence edge less the second's.", "barriers_eV": {"HSE06": {"electrons": -0.337, "holes": -0.18}, "HSE06 with spin–orbit coupling": {"electrons": -0.337, "holes": -0.182}}, "alignment_as_calculated": "of type I, with both carriers in the second layer, though its smaller barrier is near enough to zero for the method's error to change the type", "fields_along_0001_in_the_superlattices_layers_MV_per_cm": [1.3, -1.4], "first_layer": {"material": "Al0.3125Ga0.6875N", "cell": "one special quasirandom structure of 32 atoms", "unstrained_a_by_Vegards_law_A": 3.157, "mean_strain_in_plane_percent": 2.28, "strain_along_growth_axis_percent": -0.99, "mean_tensile_stress_in_plane_GPa": 9.9, "mean_bond_lengths_A": {"Al–N": 1.919, "Ga–N": 1.968}, "band_gap_eV": {"HSE06": 3.547, "HSE06 with spin–orbit coupling": 3.548}, "HSE06_valleys_above_conduction_edge_eV": {"Γ": [0.0], "U": [1.97, 1.97, 1.97], "M": [2.52, 2.52, 2.54], "K": [2.87]}, "r2SCAN_splitting_of_top_two_valence_bands_by_strain_and_the_cells_low_symmetry_eV": 0.157, "structure_before_relaxing": {"cell_A": [[6.458, 0.0, 0.0], [-3.229, 5.593, 0.0], [0.0, 0.0, 10.093]], "symbols": ["Al", "N", "Ga", "N", "Al", "N", "Ga", "N", "Al", "N", "Ga", "N", "Ga", "N", "Ga", "N", "Ga", "N", "Al", "N", "Ga", "N", "Ga", "N", "Al", "N", "Ga", "N", "Ga", "N", "Ga", "N"], "positions_A": [[0.0, 1.864, 1.262], [0.0, 1.864, 3.154], [1.614, 0.932, 3.785], [1.614, 0.932, 0.631], [0.0, 1.864, 6.308], [0.0, 1.864, 8.2], [1.614, 0.932, 8.831], [1.614, 0.932, 5.677], [-1.614, 4.661, 1.262], [-1.614, 4.661, 3.154], [0.0, 3.729, 3.785], [0.0, 3.729, 0.631], [-1.614, 4.661, 6.308], [-1.614, 4.661, 8.2], [0.0, 3.729, 8.831], [0.0, 3.729, 5.677], [3.229, 1.864, 1.262], [3.229, 1.864, 3.154], [4.844, 0.932, 3.785], [4.844, 0.932, 0.631], [3.229, 1.864, 6.308], [3.229, 1.864, 8.2], [4.844, 0.932, 8.831], [4.844, 0.932, 5.677], [1.614, 4.661, 1.262], [1.614, 4.661, 3.154], [3.229, 3.729, 3.785], [3.229, 3.729, 0.631], [1.614, 4.661, 6.308], [1.614, 4.661, 8.2], [3.229, 3.729, 8.831], [3.229, 3.729, 5.677]]}, "structure_after_relaxing": {"cell_A": [[6.458, 0.0, 0.0], [-3.229, 5.593, 0.0], [0.0, 0.0, 10.128]], "symbols": ["Al", "N", "Ga", "N", "Al", "N", "Ga", "N", "Al", "N", "Ga", "N", "Ga", "N", "Ga", "N", "Ga", "N", "Al", "N", "Ga", "N", "Ga", "N", "Al", "N", "Ga", "N", "Ga", "N", "Ga", "N"], "positions_A": [[-0.003, 1.863, 1.256], [-0.038, 1.843, 3.151], [1.605, 0.931, 3.768], [1.575, 0.916, 0.689], [-0.005, 1.863, 6.297], [-0.002, 1.866, 8.2], [1.606, 0.936, 8.852], [1.578, 0.951, 5.728], [-1.613, 4.661, 1.242], [-1.612, 4.663, 3.135], [-0.0, 3.726, 3.757], [0.003, 3.724, 0.71], [-1.611, 4.66, 6.308], [-1.611, 4.659, 8.264], [0.002, 3.72, 8.863], [0.001, 3.687, 5.719], [3.231, 1.86, 1.254], [3.263, 1.841, 3.209], [4.851, 0.931, 3.767], [4.883, 0.912, 0.685], [3.236, 1.86, 6.296], [3.231, 1.863, 8.26], [4.852, 0.934, 8.855], [4.883, 0.952, 5.674], [1.613, 4.664, 1.254], [1.611, 4.705, 3.155], [3.228, 3.735, 3.756], [3.226, 3.769, 0.699], [1.613, 4.666, 6.298], [1.612, 4.661, 8.254], [3.227, 3.73, 8.863], [3.23, 3.731, 5.708]]}}, "second_layer": {"material": "GaN", "cell": "four atoms", "unstrained_a_by_Vegards_law_A": 3.182, "mean_strain_in_plane_percent": 1.48, "strain_along_growth_axis_percent": -0.69, "mean_tensile_stress_in_plane_GPa": 6.4, "mean_bond_lengths_A": {"Ga–N": 1.962}, "band_gap_eV": {"HSE06": 3.029, "HSE06 with spin–orbit coupling": 3.029}, "HSE06_valleys_above_conduction_edge_eV": {"Γ": [-0.0], "U": [2.31, 2.31, 2.31], "M": [3.06, 3.06, 3.06], "K": [3.41]}, "r2SCAN_splitting_of_top_two_valence_bands_eV": 0.082, "structure_before_relaxing": {"cell_A": [[3.229, 0.0, 0.0], [-1.614, 2.796, 0.0], [0.0, 0.0, 5.136]], "symbols": ["Ga", "N", "Ga", "N"], "positions_A": [[0.0, 1.864, 1.284], [0.0, 1.864, 3.21], [1.614, 0.932, 3.852], [1.614, 0.932, 0.642]]}, "structure_after_relaxing": {"cell_A": [[3.229, 0.0, 0.0], [-1.614, 2.796, 0.0], [0.0, 0.0, 5.145]], "symbols": ["Ga", "N", "Ga", "N"], "positions_A": [[0.0, 1.864, 1.273], [0.0, 1.864, 3.229], [1.614, 0.932, 3.846], [1.614, 0.932, 0.657]]}}, "superlattice_before_relaxing": {"cell_A": [[6.458, 0.0, 0.0], [-3.229, 5.593, 0.0], [0.0, 0.0, 30.629]], "symbols": ["Al", "N", "Ga", "N", "Al", "N", "Ga", "N", "Al", "N", "Ga", "N", "Ga", "N", "Ga", "N", "Ga", "N", "Al", "N", "Ga", "N", "Ga", "N", "Al", "N", "Ga", "N", "Ga", "N", "Ga", "N", "Al", "N", "Ga", "N", "Al", "N", "Ga", "N", "Ga", "N", "Al", "N", "Al", "N", "Ga", "N", "Ga", "N", "Ga", "N", "Ga", "N", "Ga", "N", "Ga", "N", "Ga", "N", "Ga", "N", "Ga", "N", "Ga", "N", "Ga", "N", "Ga", "N", "Ga", "N", "Ga", "N", "Ga", "N", "Ga", "N", "Ga", "N", "Ga", "N", "Ga", "N", "Ga", "N", "Ga", "N", "Ga", "N", "Ga", "N", "Ga", "N", "Ga", "N"], "positions_A": [[-0.003, 1.863, 1.256], [-0.038, 1.843, 3.151], [1.605, 0.931, 3.768], [1.575, 0.916, 0.689], [-0.005, 1.863, 6.297], [-0.002, 1.866, 8.2], [1.606, 0.936, 8.852], [1.578, 0.951, 5.728], [-1.613, 4.661, 1.242], [-1.612, 4.663, 3.135], [-0.0, 3.726, 3.757], [0.003, 3.724, 0.71], [-1.611, 4.66, 6.308], [-1.611, 4.659, 8.264], [0.002, 3.72, 8.863], [0.001, 3.687, 5.719], [3.231, 1.86, 1.254], [3.263, 1.841, 3.209], [4.851, 0.931, 3.767], [4.883, 0.912, 0.685], [3.236, 1.86, 6.296], [3.231, 1.863, 8.26], [4.852, 0.934, 8.855], [4.883, 0.952, 5.674], [1.613, 4.664, 1.254], [1.611, 4.705, 3.155], [3.228, 3.735, 3.756], [3.226, 3.769, 0.699], [1.613, 4.666, 6.298], [1.612, 4.661, 8.254], [3.227, 3.73, 8.863], [3.23, 3.731, 5.708], [-0.003, 1.863, 11.384], [-0.038, 1.843, 13.279], [1.605, 0.931, 13.896], [1.575, 0.916, 10.818], [-1.613, 4.661, 11.37], [-1.612, 4.663, 13.263], [-0.0, 3.726, 13.886], [0.003, 3.724, 10.838], [3.231, 1.86, 11.382], [3.263, 1.841, 13.337], [4.851, 0.931, 13.895], [4.883, 0.912, 10.813], [1.613, 4.664, 11.382], [1.611, 4.705, 13.283], [3.228, 3.735, 13.884], [3.226, 3.769, 10.827], [-0.0, 1.864, 16.465], [0.0, 1.864, 18.422], [1.614, 0.932, 19.038], [1.614, 0.932, 15.849], [-0.0, 1.864, 21.611], [0.0, 1.864, 23.567], [1.614, 0.932, 24.183], [1.614, 0.932, 20.995], [-0.0, 1.864, 26.756], [0.0, 1.864, 28.713], [1.614, 0.932, 29.329], [1.614, 0.932, 26.14], [-1.614, 4.661, 16.465], [-1.614, 4.661, 18.422], [-0.0, 3.729, 19.038], [-0.0, 3.729, 15.849], [-1.614, 4.661, 21.611], [-1.614, 4.661, 23.567], [-0.0, 3.729, 24.183], [-0.0, 3.729, 20.995], [-1.614, 4.661, 26.756], [-1.614, 4.661, 28.713], [-0.0, 3.729, 29.329], [-0.0, 3.729, 26.14], [3.229, 1.864, 16.465], [3.229, 1.864, 18.422], [4.844, 0.932, 19.038], [4.844, 0.932, 15.849], [3.229, 1.864, 21.611], [3.229, 1.864, 23.567], [4.844, 0.932, 24.183], [4.844, 0.932, 20.995], [3.229, 1.864, 26.756], [3.229, 1.864, 28.713], [4.844, 0.932, 29.329], [4.844, 0.932, 26.14], [1.614, 4.661, 16.465], [1.615, 4.661, 18.422], [3.229, 3.729, 19.038], [3.229, 3.729, 15.849], [1.614, 4.661, 21.611], [1.615, 4.661, 23.567], [3.229, 3.729, 24.183], [3.229, 3.729, 20.995], [1.614, 4.661, 26.756], [1.615, 4.661, 28.713], [3.229, 3.729, 29.329], [3.229, 3.729, 26.14]]}, "superlattice_after_relaxing": {"cell_A": [[6.458, 0.0, 0.0], [-3.229, 5.593, 0.0], [0.0, 0.0, 30.629]], "symbols": ["Al", "N", "Ga", "N", "Al", "N", "Ga", "N", "Al", "N", "Ga", "N", "Ga", "N", "Ga", "N", "Ga", "N", "Al", "N", "Ga", "N", "Ga", "N", "Al", "N", "Ga", "N", "Ga", "N", "Ga", "N", "Al", "N", "Ga", "N", "Al", "N", "Ga", "N", "Ga", "N", "Al", "N", "Al", "N", "Ga", "N", "Ga", "N", "Ga", "N", "Ga", "N", "Ga", "N", "Ga", "N", "Ga", "N", "Ga", "N", "Ga", "N", "Ga", "N", "Ga", "N", "Ga", "N", "Ga", "N", "Ga", "N", "Ga", "N", "Ga", "N", "Ga", "N", "Ga", "N", "Ga", "N", "Ga", "N", "Ga", "N", "Ga", "N", "Ga", "N", "Ga", "N", "Ga", "N"], "positions_A": [[-0.003, 1.863, 1.24], [-0.038, 1.843, 3.137], [1.605, 0.93, 3.762], [1.578, 0.912, 0.676], [-0.005, 1.862, 6.295], [-0.003, 1.866, 8.197], [1.605, 0.937, 8.856], [1.578, 0.951, 5.723], [-1.613, 4.66, 1.234], [-1.613, 4.661, 3.126], [0.0, 3.724, 3.752], [0.002, 3.727, 0.694], [-1.611, 4.66, 6.308], [-1.612, 4.66, 8.263], [0.002, 3.72, 8.866], [0.001, 3.687, 5.714], [3.232, 1.86, 1.246], [3.264, 1.841, 3.201], [4.852, 0.93, 3.76], [4.88, 0.91, 0.668], [3.236, 1.859, 6.297], [3.231, 1.863, 8.26], [4.853, 0.934, 8.86], [4.884, 0.952, 5.667], [1.612, 4.663, 1.243], [1.612, 4.704, 3.144], [3.228, 3.735, 3.754], [3.227, 3.769, 0.679], [1.612, 4.667, 6.298], [1.611, 4.662, 8.254], [3.227, 3.731, 8.865], [3.229, 3.731, 5.705], [-0.002, 1.864, 11.391], [-0.038, 1.844, 13.287], [1.608, 0.93, 13.902], [1.575, 0.916, 10.82], [-1.614, 4.661, 11.375], [-1.614, 4.662, 13.264], [-0.0, 3.73, 13.893], [0.002, 3.725, 10.84], [3.23, 1.863, 11.388], [3.265, 1.844, 13.341], [4.849, 0.929, 13.897], [4.883, 0.913, 10.818], [1.614, 4.663, 11.386], [1.613, 4.705, 13.285], [3.228, 3.737, 13.9], [3.226, 3.77, 10.826], [-0.007, 1.862, 16.456], [-0.003, 1.864, 18.418], [1.615, 0.934, 19.029], [1.612, 0.932, 15.856], [0.001, 1.864, 21.611], [0.0, 1.864, 23.574], [1.615, 0.932, 24.187], [1.615, 0.933, 20.993], [0.0, 1.865, 26.761], [0.001, 1.866, 28.723], [1.612, 0.931, 29.342], [1.615, 0.931, 26.15], [-1.614, 4.661, 16.465], [-1.614, 4.661, 18.423], [0.001, 3.728, 19.032], [-0.0, 3.729, 15.851], [-1.615, 4.661, 21.607], [-1.615, 4.661, 23.571], [-0.0, 3.729, 24.185], [0.001, 3.728, 20.995], [-1.613, 4.659, 26.764], [-1.613, 4.658, 28.727], [0.002, 3.727, 29.348], [-0.0, 3.728, 26.146], [3.236, 1.861, 16.45], [3.232, 1.863, 18.415], [4.843, 0.933, 19.037], [4.846, 0.931, 15.801], [3.228, 1.865, 21.611], [3.229, 1.864, 23.573], [4.843, 0.932, 24.187], [4.843, 0.932, 20.999], [3.229, 1.864, 26.767], [3.229, 1.864, 28.733], [4.847, 0.929, 29.339], [4.843, 0.932, 26.15], [1.614, 4.669, 16.457], [1.614, 4.664, 18.419], [3.228, 3.728, 19.029], [3.228, 3.732, 15.856], [1.615, 4.66, 21.611], [1.615, 4.661, 23.574], [3.23, 3.728, 24.187], [3.228, 3.728, 20.993], [1.614, 4.659, 26.761], [1.613, 4.658, 28.723], [3.228, 3.731, 29.344], [3.23, 3.728, 26.15]]}, "run_times": ["r²SCAN+rVV10 relaxation of a strained layer in VASP, 2 runs (4 to 32 atoms): 91 to 1,429 s each on 16 vCPUs (AMD EPYC).", "r²SCAN and HSE06 levels of a strained layer in VASP, 2 runs (4 to 32 atoms): 470 to 2,208 s each on 16 vCPUs (AMD EPYC).", "r²SCAN levels of a strained layer, without and with spin–orbit coupling, in VASP, 2 runs (4 to 32 atoms): 59 to 935 s each on 16 vCPUs (AMD EPYC).", "r²SCAN relaxation of the superlattice in VASP, 2 runs (96 atoms): 740 to 3,285 s each on 60 vCPUs (AMD EPYC)."]}